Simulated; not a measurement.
{"defect": "a vacancy of O", "place": "2.8 Å into the amorphous ZrO₂ from interface 3, the second interface of SiO₂ with ZrO₂", "stack": "ZrO₂/SiO₂ on Si(001)", "series": ["the O vacancy in a stack of ZrO₂/SiO₂ on Si(001), by its depth at interface 3, the second interface of SiO₂ with ZrO₂"], "model": "The clean cell has 289 atoms and is 10.9 × 10.9 Å in the plane. It repeats 16 Å of Si, 6 Å of amorphous SiO₂, 10 Å of amorphous ZrO₂ and 6 Å of amorphous SiO₂, with no vacuum. The cell is a periodic stack of 16 Å of Si(001), at its own r²SCAN lattice in the plane, and 10 Å of amorphous ZrO₂, of about 5.5 g/cm³, with 6 Å of amorphous SiO₂ between them on each side. The channel's two faces have 24 Si–O and 4 Si–H bonds, and 2 Si–Si between their own atoms. The film has just enough oxygen to close every shell. The learned potentials NEP89 and PET-MAD melted the film and cooled it over about 160 ps, with restraints that kept the faces' chosen bonds, the layers and a small dipole, and kept it from crystallising. It was chosen from several such quenches for a clean gap and a weak field in the channel, in r²SCAN, as HfO₂/SiO₂ on Si(001), whose elements were then changed. r²SCAN made and undid 12 defects in it, to let it settle, and relaxed its atoms and its period. A real interface has many local structures, and this is only one model.", "method": "Plane-wave PAW DFT in our DFT code, with waves that fade out about a cutoff of 510 eV and end at 561, the one k-point (¼, ¼, ¼) and 0.01 eV of Gaussian smearing. The meta-GGA r²SCAN and the screened hybrid HSE06 each relaxed all the atoms, at a fixed lattice. The learned potential PET-MAD, which knows no charge, relaxed 40 starts near this site and proposed 8 forms. Rough neutral single points, and then the relaxed states' orbitals, suggested which charges could be stable with the Fermi level between about -1.6 and 1.8 eV on HSE06's scale below. No charge past ±4 was tried, nor past ±2 in a cell that differs from the clean one only by an O atom or an added H. r²SCAN relaxed the likeliest forms, and some that were built by rule, with the charge +2, +1, 0 or −1. In each charge that it held, it also relaxed any new form among the lowest two that another learned potential found from those forms and 32 or more distortions. That search had two rounds, whose starts and forms are counted together, repeats included. The second had more and other distortions, and handed up to twice as many forms to r²SCAN. HSE06 relaxed the lowest of them and further starts, with the charge +2, +1, 0 or −1. Each charge's lowest state was then solved again, in every functional, with a free spin and a search for lower electronic states. A charge counts only if it stays at the defect. Its periodic images are removed by this study's own solution of Komsa and Pasquarello's model, with a Gaussian charge and a fitted dipole between layers of calculated permittivity, lined up at the far atoms. As a check, HSE06 relaxed each state again in a cell of twice the area, without that search. A layer's band edges are calculated apart, in the same functional on a k-mesh, and lined up by the potential at its inner atoms. They are the bulk material's, and lack a thin layer's confinement, though a monolayer's are those of the lone sheet. A crystal's have r²SCAN's shift from spin–orbit coupling, which nothing else has, and a glass's lie in the tails of its bands. No energy has vibrations or temperature.", "known_errors": "Against 10 measured levels of dangling bonds at Si and SiC under SiO₂, HSE06 was 0.58 eV off on average (28% of the gap). That failed our check, as it did no better between like cases than predicting no change. On Si its +1/0 levels were on average 0.31 eV too low (28%), and its 0/−1 levels 0.13 eV too high (12%). On SiC those of a C adatom over a second-layer C, which may not be the measured centre, were 2.01 eV too high (62%). Against 46 measured levels of main-group defects in bulk crystals, placed in the middle of such stacks' channels, HSE06 gave a value for 43, and was 0.13 eV off on average (7% of the gap). That missed our marks, but beat predicting no change between like cases. Against 24 measured levels of transition metals placed likewise, HSE06 was 0.18 eV off on average (13% of the gap). That passed our check. Against 9 measured levels in insulators, which are less surely assigned, HSE06 gave a value for 7, and was 0.54 eV off on average (8% of the insulator's calculated gap), mostly too low. That missed our marks, but beat predicting no change between like cases. Against 36 measured valence offsets at insulators, HSE06 was 0.73 eV off on average (36% of their size), mostly too low. That missed our marks, but beat predicting no change between like cases. HSE06's isotropic hyperfine couplings were a median of 22% from 9 measured ones. That missed our marks, but beat predicting no change between like cases. This stack's HSE06 barrier for holes from Si into amorphous SiO₂, as a mean over its interfaces, is 0.61 eV (14%) under the median of 4 laboratories' measurements. This stack's HSE06 barrier for electrons from the valence edge of Si into amorphous SiO₂, as a mean over its interfaces, is 0.63 eV (15%) under the median of 2 laboratories' measurements. A 4×4 k-mesh moved r²SCAN's formation energies of seven defects by up to 0.03 eV (about 1%) in a stack on Si that is 12 Å wide, and a Si vacancy's by 0.18 eV (about 5%) in one of 11 Å. The search for forms had one round unless the method says two, and it can miss a lower one, above all in a glass. After one round, a harder search put some charge over 0.1 eV lower in r²SCAN in 18 of 70 random defects, by 0.55 eV on average (19% of those formation energies) and up to 1.3. After two, a third round did so in 8 of 50 others, by 0.47 eV on average (23% of those formation energies) and up to 1.0. A state with fewer than two unpaired electrons had our DFT code's light search for lower electronic states, and its standard one lowered none of 180 such states. In 139 defects, VASP's r²SCAN levels on the same structures differed by 0.02 eV on average (0.8% of the first layer's HSE06 gap).", "notes": ["In HSE06's charge +2 every held start rebonded, so that the defect left the site at which it was made, or spread into the glass. A level to a charge that stayed includes that rearrangement, which needn't be undone when the carrier returns.", "No vacancy was annealed. An ionic glass can close up around an ionised one, so charge +2 may reach lower forms, which would raise its levels. In two bulk cells of amorphous IGZO, anneals gained 0.5 to 0.9 eV, though much of that may have been the glass's own ageing.", "The defect may have further levels in its own layer's wider gap, since a charge whose orbital lies in the bands of Si can't be kept on it here.", "A level within about 1 eV of an edge of amorphous ZrO₂ may be that of a carrier which the glass traps by itself, beside the defect.", "At a level outside the gap of Si, one of the two charges would in time give its carrier to those bands. It stays at the defect here, since this thin cell's gap is wider or its own atoms hold it."], "conventions": "Edges, levels and orbitals count from each functional's own valence edge of Si, where that layer comes nearest to the defect. A formation energy has the Fermi level there, and exchanges atoms with O₂ molecules. Atoms keep their numbers in the clean stack. The near atoms' places count from the defect's centre, with z across the layers. Each is at its periodic image nearest that, so a bond may cross the cell's edge. An IAO charge is an atom's charge in our DFT code's intrinsic atomic orbitals. A distortion includes any shift of whole layers against each other, which so small a cell can exaggerate.", "the_site_in_the_clean_stack_in_HSE06": {"atoms": [{"atom": "O146", "bonds_angstrom": ["Zr 2.114", "Zr 2.121", "Zr 2.265", "Zr 2.328"], "bond_angles_degrees": [96.7, 100.9, 101.1, 103.4, 103.4, 144.7], "iao_charge": -0.81}], "distances_between_its_neighbours_angstrom": [3.27, 3.43, 3.44, 3.44, 3.49, 4.17]}, "band_edges_eV": {"HSE06": {"Si": {"valence": 0.0, "conduction": 1.13}, "amorphous ZrO₂": {"valence": -3.25, "conduction": 1.81}, "amorphous SiO₂": {"valence": -3.85, "conduction": 3.62}}, "HISS": {"Si": {"valence": 0.0, "conduction": 1.41}, "amorphous ZrO₂": {"valence": -3.67, "conduction": 2.19}, "amorphous SiO₂": {"valence": -4.37, "conduction": 4.17}}, "TASK": {"Si": {"valence": 0.0, "conduction": 1.0}, "amorphous ZrO₂": {"valence": -3.01, "conduction": 1.66}, "amorphous SiO₂": {"valence": -3.62, "conduction": 4.88}}, "r²SCAN": {"Si": {"valence": 0.0, "conduction": 0.76}, "amorphous ZrO₂": {"valence": -2.79, "conduction": 1.21}, "amorphous SiO₂": {"valence": -3.26, "conduction": 3.1}}, "G₀W₀ from HSE06, in the bulk crystal, on HSE06's scale, with no like correction to the defect's levels": {"known_error": "G₀W₀'s edges aren't shown to be better than the hybrids'. It has no vertex terms or vibrations, its gap of Si is 1.41 eV, or 26% over the 1.12 measured at room temperature, and a start from r²SCAN made seven crystals' gaps 6 to 15% narrower.", "Si": {"valence": -0.55, "conduction": 0.86}}}, "lowest held charges as the Fermi level rises through the gap of Si": {"HSE06": ["+2", "0"], "HISS": ["+2", "0"], "TASK": ["+2", "0"]}, "charge_transition_levels": [{"charges": "+2/+1", "eV": {"HSE06": 1.16, "HISS": 1.33, "TASK": 0.86}, "against Si": {"over the conduction edge": ["HSE06"], "in the gap": ["HISS", "TASK"]}, "in_HSE06": {"both_charges_can_be_the_lowest": false, "mass_weighted_distortion_angstrom_root_u": 14.1, "note": "The two charges differ in their bonds, so the distortion and any relaxation energy include that rebonding, which may have a barrier.", "from the edges of Si, eV": {"over_valence": 1.16, "under_conduction": -0.04}, "from the edges of amorphous ZrO₂, eV": {"over_valence": 4.41, "under_conduction": 0.65}, "from the edges of amorphous SiO₂, eV": {"over_valence": 5.01, "under_conduction": 2.46}, "eV in a cell of twice the area": 1.08}}, {"charges": "+2/0", "eV": {"HSE06": 0.77, "HISS": 0.93, "TASK": 0.56}, "against Si": {"in the gap": ["HSE06", "HISS", "TASK"]}, "in_HSE06": {"both_charges_can_be_the_lowest": true, "mass_weighted_distortion_angstrom_root_u": 14.0, "note": "The two charges differ in their bonds, so the distortion and any relaxation energy include that rebonding, which may have a barrier.", "from the edges of Si, eV": {"over_valence": 0.77, "under_conduction": 0.36}, "from the edges of amorphous ZrO₂, eV": {"over_valence": 4.02, "under_conduction": 1.04}, "from the edges of amorphous SiO₂, eV": {"over_valence": 4.62, "under_conduction": 2.85}, "eV in a cell of twice the area": 0.71}}, {"charges": "+1/0", "eV": {"HSE06": 0.38, "HISS": 0.54, "TASK": 0.26, "r²SCAN": 0.15}, "against Si": {"in the gap": ["HSE06", "HISS", "TASK", "r²SCAN"]}, "in_HSE06": {"both_charges_can_be_the_lowest": false, "mass_weighted_distortion_angstrom_root_u": 3.2, "from the edges of Si, eV": {"over_valence": 0.38, "under_conduction": 0.75}, "from the edges of amorphous ZrO₂, eV": {"over_valence": 3.63, "under_conduction": 1.44}, "from the edges of amorphous SiO₂, eV": {"over_valence": 4.23, "under_conduction": 3.25}, "at the fixed atoms of charge +1": {"vertical_level_eV": 1.27, "relaxation_energy_eV": 0.9}, "eV in a cell of twice the area": 0.35}}], "charge_states": [{"charge": "+2", "formation_energy_eV": {"HSE06": 4.47, "HISS": 4.59}, "in_HSE06": {"net_spin_moment_mu_B": 0, "atoms": [{"atom": "Zr250", "bonds_angstrom": {"O280": 1.932, "O210": 1.959, "O153": 2.039, "O178": 2.109, "O159": 2.18, "O258": 2.631}, "iao_charge": 1.67, "iao_charge_in_the_clean_stack": 1.68}, {"atom": "Zr122", "bonds_angstrom": {"O229": 1.954, "O244": 1.97, "O246": 2.046, "O153": 2.095, "O172": 2.127}, "iao_charge": 1.58, "iao_charge_in_the_clean_stack": 1.57}, {"atom": "Zr168", "bonds_angstrom": {"O142": 2.031, "O247": 2.089, "O165": 2.096, "O288": 2.143, "O229": 2.197, "O196": 2.325, "O153": 2.457}, "iao_charge": 1.6, "iao_charge_in_the_clean_stack": 1.6}, {"atom": "Zr148", "bonds_angstrom": {"O188": 2.046, "O165": 2.083, "O172": 2.136, "O159": 2.206, "O137": 2.254, "O279": 2.272, "O153": 2.409}, "iao_charge": 1.66, "iao_charge_in_the_clean_stack": 1.63}, {"atom": "Zr141", "bonds_angstrom": {"O149": 2.009, "O179": 2.051, "O167": 2.058, "O151": 2.134, "O246": 2.185, "O244": 2.266}, "iao_charge": 1.62, "iao_charge_in_the_clean_stack": 1.63}, {"atom": "O233", "bonds_angstrom": {"Zr206": 1.988, "Zr202": 2.043}, "bond_angles_degrees": [112.9], "iao_charge": -0.81, "iao_charge_in_the_clean_stack": -0.79}, {"atom": "O153", "bonds_angstrom": {"Zr250": 2.039, "Zr122": 2.095, "Zr148": 2.409, "Zr168": 2.457}, "bond_angles_degrees": [93.9, 95.2, 103.0, 105.0, 120.6, 133.1], "iao_charge": -0.82, "iao_charge_in_the_clean_stack": -0.82}, {"atom": "Zr206", "bonds_angstrom": {"O147": 1.944, "O233": 1.988, "O281": 2.026, "O207": 2.068, "O133": 2.127}, "iao_charge": 1.6, "iao_charge_in_the_clean_stack": 1.67}], "distances_across_the_defect_angstrom": {"Zr122–Zr168": 3.37, "Zr122–Zr148": 3.53, "Zr250–Zr148": 3.54, "Zr168–Zr148": 3.55, "Zr250–Zr122": 3.59, "Zr250–Zr168": 4.13}, "new_bonds_angstrom": {"Zr148–O153": 2.41, "O153–Zr168": 2.46}, "broken_bonds_angstrom": {"Zr141–O233": 2.91, "O153–Zr206": 5.06}, "largest_move_of_a_host_atom_angstrom": {"within 5 Å": 2.53, "beyond": 0.39}, "localised_orbitals": [{"eV": 1.86, "spin": "both", "filling": 0.0, "share_on_the_near_atoms": 0.48, "largest_shares": {"Zr122": 0.19, "Zr206": 0.07, "Zr168": 0.05, "Zr144": 0.04}}, {"eV": 2.03, "spin": "both", "filling": 0.0, "share_on_the_near_atoms": 0.53, "largest_shares": {"Zr168": 0.15, "Zr148": 0.08, "Zr122": 0.08, "Zr136": 0.07}}, {"eV": 2.17, "spin": "both", "filling": 0.0, "share_on_the_near_atoms": 0.35, "largest_shares": {"Zr122": 0.09, "Zr148": 0.07, "Zr126": 0.07, "Zr174": 0.05}}], "included_correction_for_periodic_images_eV": -0.56, "near_atoms_angstrom": {"O153": [0.12, -0.05, 0.05], "Zr250": [0.48, 0.08, 2.06], "Zr122": [1.58, -0.82, -1.24], "Zr148": [-1.69, -1.62, -0.16], "Zr168": [-0.82, 1.52, -1.58], "O165": [-2.32, 0.21, -0.95], "O159": [-1.49, -0.84, 1.89], "O172": [0.05, -2.3, -1.2], "O229": [0.71, 0.3, -2.58], "O178": [2.28, 0.96, 1.4], "O247": [0.79, 2.69, -0.94], "O280": [-0.29, 1.73, 2.69], "O210": [0.8, -1.75, 2.68], "O246": [3.15, 0.49, -1.31], "O288": [-2.12, 2.89, -0.58], "Zr150": [2.75, 2.48, -0.84], "O196": [-1.69, 0.56, -3.51], "O244": [2.69, -2.03, -2.33], "O188": [-3.61, -1.95, 0.47], "O279": [-2.5, -2.58, -2.05], "O137": [-1.84, -3.81, 0.34], "O142": [-0.62, 2.85, -3.11], "O233": [4.1, -1.51, 0.37], "O258": [2.41, 0.2, 3.84], "O167": [-5.05, 0.11, -1.05], "Zr202": [-5.06, -0.56, 0.91], "O147": [2.61, -3.49, 2.81], "Zr206": [3.84, -3.24, 1.32], "Zr141": [4.56, -0.76, -2.41], "O281": [3.46, -4.08, -0.48], "O179": [3.7, -0.42, -4.24], "O151": [-4.58, -0.43, -3.59], "O149": [5.11, -2.7, -2.41], "O133": [-5.24, -2.63, 2.25], "O207": [4.73, -5.09, 1.52]}}, "change of HSE06's formation energy in a cell of twice the area, eV": 0.1}, {"charge": "+1", "formation_energy_eV": {"HSE06": 5.63, "HISS": 5.91, "r²SCAN": 6.08}, "in_HSE06": {"net_spin_moment_mu_B": 1, "atoms": [{"atom": "Zr250", "bonds_angstrom": {"O210": 1.941, "O280": 2.019, "O153": 2.158, "O159": 2.197, "O178": 2.267, "O258": 2.403}, "iao_charge": 1.53, "iao_charge_in_the_clean_stack": 1.68}, {"atom": "Zr122", "bonds_angstrom": {"O244": 1.966, "O153": 2.017, "O246": 2.091, "O172": 2.126, "O229": 2.129}, "iao_charge": 1.46, "iao_charge_in_the_clean_stack": 1.57}, {"atom": "Zr168", "bonds_angstrom": {"O142": 2.036, "O165": 2.059, "O247": 2.065, "O229": 2.107, "O288": 2.177, "O196": 2.291}, "iao_charge": 1.5, "iao_charge_in_the_clean_stack": 1.6}, {"atom": "Zr148", "bonds_angstrom": {"O188": 2.025, "O165": 2.032, "O172": 2.083, "O159": 2.165, "O137": 2.219, "O279": 2.261}, "iao_charge": 1.54, "iao_charge_in_the_clean_stack": 1.63}], "distances_across_the_defect_angstrom": {"Zr250–Zr122": 3.38, "Zr122–Zr148": 3.57, "Zr122–Zr168": 3.61, "Zr250–Zr148": 3.65, "Zr168–Zr148": 3.66, "Zr250–Zr168": 4.46}, "largest_move_of_a_host_atom_angstrom": {"within 5 Å": 0.26, "beyond": 0.11}, "hirshfeld_spins": {"Zr250": 0.27, "Zr122": 0.22, "Zr148": 0.13, "Zr168": 0.12}, "hyperfine_couplings_MHz": [{"atom": "Zr250", "isotope": "Zr-91", "isotropic": -69.6, "principal_values": [-90.5, -61.1, -57.1]}, {"atom": "Zr122", "isotope": "Zr-91", "isotropic": -39.3, "principal_values": [-70.9, -24.3, -22.5]}, {"atom": "O153", "isotope": "O-17", "isotropic": -7.0, "principal_values": [-14.5, -3.4, -3.0]}, {"atom": "O165", "isotope": "O-17", "isotropic": -5.4, "principal_values": [-13.8, -1.4, -1.1]}], "localised_orbitals": [{"eV": -0.7, "spin": "up", "filling": 1.0, "share_on_the_near_atoms": 0.89, "largest_shares": {"Zr250": 0.22, "Zr122": 0.17, "Zr148": 0.08, "Zr168": 0.07}}, {"eV": 1.12, "spin": "down", "filling": 0.0, "share_on_the_near_atoms": 0.84, "largest_shares": {"Zr250": 0.18, "Zr122": 0.15, "Zr148": 0.11, "Zr168": 0.11}}, {"eV": 2.11, "spin": "down", "filling": 0.0, "share_on_the_near_atoms": 0.45, "largest_shares": {"Zr122": 0.12, "Zr148": 0.07, "Zr150": 0.05, "Zr268": 0.04}}], "included_correction_for_periodic_images_eV": -0.15, "near_atoms_angstrom": {"Zr122": [1.66, -0.95, -1.0], "Zr250": [0.68, -0.28, 2.17], "O165": [-2.17, 0.18, -0.82], "Zr168": [-0.85, 1.57, -1.6], "Zr148": [-1.73, -1.69, -0.18], "O229": [0.64, 0.3, -2.38], "O159": [-1.38, -0.98, 1.83], "O172": [-0.01, -2.24, -1.22], "O153": [1.85, -1.58, 0.91], "O178": [2.26, 1.13, 1.36], "O247": [0.69, 2.74, -0.88], "O280": [-0.24, 1.45, 2.67], "O246": [3.13, 0.51, -1.25], "Zr150": [2.64, 2.45, -0.7], "O288": [-2.15, 2.99, -0.58], "O210": [0.51, -1.8, 3.35], "O196": [-1.73, 0.59, -3.48], "O244": [2.65, -1.96, -2.37], "O188": [-3.63, -1.99, 0.46], "O279": [-2.56, -2.57, -2.09], "O142": [-0.62, 2.87, -3.14], "O137": [-1.92, -3.86, 0.26], "O258": [2.47, 0.13, 3.71]}}, "change of HSE06's formation energy in a cell of twice the area, eV": 0.03}, {"charge": "0", "formation_energy_eV": {"HSE06": 6.01, "HISS": 6.46, "r²SCAN": 6.23}, "in_HSE06": {"net_spin_moment_mu_B": 0, "atoms": [{"atom": "Zr250", "bonds_angstrom": {"O210": 1.968, "O280": 2.024, "O159": 2.164, "O153": 2.194, "O178": 2.26, "O258": 2.564}, "iao_charge": 1.43, "iao_charge_in_the_clean_stack": 1.68}, {"atom": "Zr122", "bonds_angstrom": {"O153": 2.012, "O244": 2.022, "O246": 2.1, "O172": 2.108, "O229": 2.144}, "iao_charge": 1.38, "iao_charge_in_the_clean_stack": 1.57}, {"atom": "Zr168", "bonds_angstrom": {"O165": 2.054, "O247": 2.088, "O142": 2.092, "O229": 2.103, "O288": 2.2, "O196": 2.337}, "iao_charge": 1.43, "iao_charge_in_the_clean_stack": 1.6}, {"atom": "Zr148", "bonds_angstrom": {"O165": 2.048, "O188": 2.054, "O172": 2.09, "O159": 2.163, "O137": 2.288, "O279": 2.315}, "iao_charge": 1.44, "iao_charge_in_the_clean_stack": 1.63}], "distances_across_the_defect_angstrom": {"Zr250–Zr122": 3.26, "Zr122–Zr148": 3.44, "Zr122–Zr168": 3.47, "Zr250–Zr148": 3.47, "Zr168–Zr148": 3.49, "Zr250–Zr168": 4.21}, "largest_move_of_a_host_atom_angstrom": {"within 5 Å": 0.14, "beyond": 0.06}, "localised_orbitals": [{"eV": -0.35, "spin": "both", "filling": 1.0, "share_on_the_near_atoms": 0.9, "largest_shares": {"Zr250": 0.21, "Zr122": 0.18, "Zr148": 0.13, "Zr168": 0.12}}, {"eV": 1.88, "spin": "both", "filling": 0.0, "share_on_the_near_atoms": 0.58, "largest_shares": {"Zr122": 0.11, "Zr148": 0.1, "Zr168": 0.09, "Zr250": 0.07}}], "included_correction_for_periodic_images_eV": 0.0, "near_atoms_angstrom": {"Zr122": [1.6, -0.95, -0.99], "Zr250": [0.61, -0.24, 2.03], "Zr168": [-0.81, 1.49, -1.54], "Zr148": [-1.67, -1.62, -0.19], "O165": [-2.28, 0.22, -0.88], "O159": [-1.44, -0.93, 1.84], "O229": [0.67, 0.3, -2.46], "O172": [-0.01, -2.29, -1.26], "O153": [1.92, -1.57, 0.89], "O178": [2.23, 1.18, 1.36], "O247": [0.7, 2.77, -0.88], "O280": [-0.24, 1.49, 2.66], "O246": [3.11, 0.49, -1.23], "Zr150": [2.63, 2.43, -0.67], "O288": [-2.12, 2.97, -0.58], "O210": [0.5, -1.76, 3.27], "O196": [-1.72, 0.57, -3.49], "O244": [2.63, -1.97, -2.41], "O188": [-3.58, -1.95, 0.49], "O279": [-2.58, -2.57, -2.1], "O142": [-0.59, 2.83, -3.13], "O137": [-1.89, -3.85, 0.25], "O258": [2.5, 0.14, 3.72]}}, "change of HSE06's formation energy in a cell of twice the area, eV": 0.0}], "to_add_to_HSE06's_formation_energies_eV": {"with O from amorphous ZrO₂ that is in equilibrium with the element Zr": -5.16, "with O from amorphous SiO₂ that is in equilibrium with the element Si": -4.29}, "charges_tried_and_not_held": {"HSE06": {"−1": "an electron lay in the stack's own empty states, wholly or in part"}, "r²SCAN": {"−1": "an electron lay in the stack's own empty states, wholly or in part"}}, "agreement_of_the_functionals": {"formation_energies_of_one_sign": "3 of 3"}, "run_times": ["r²SCAN relaxation in our DFT code, 13 runs (288 to 289 atoms): 106 to 2,481 s each on 16 vCPUs (AMD EPYC, Intel Xeon).", "search of the defect's forms with the learned potential PET-MAD, 2 runs (288 atoms): 553 to 727 s each on 16 vCPUs (AMD EPYC).", "r²SCAN single point with a search for lower states in our DFT code, 3 runs (288 to 289 atoms): 267 to 1,074 s each on 16 vCPUs (AMD EPYC, AMD EPYC 9755, Intel Xeon).", "r²SCAN rough single points on the proposed forms in our DFT code (288 atoms): 110 s on 16 vCPUs (AMD EPYC).", "relaxations with a learned potential, and not DFT, 4 runs (288 atoms): 7 to 16 s each on one shared H100.", "HSE06 relaxation in our DFT code, 5 runs (288 to 289 atoms): 523 to 2,866 s each on 32 vCPUs (AMD EPYC, AMD EPYC 9755, Intel Xeon).", "HSE06 single point with a search for lower states in our DFT code, 4 runs (288 to 289 atoms): 1,065 to 2,652 s each on 32 vCPUs (AMD EPYC, Intel Xeon).", "HISS single point with a search for lower states in our DFT code, 3 runs (288 atoms): 73 to 83 s each on one H100.", "HISS single point with a search for lower states in our DFT code (289 atoms): 1,199 s on 32 vCPUs (AMD EPYC).", "TASK single point with a search for lower states in our DFT code, 3 runs (288 atoms): 18 to 28 s each on one H100.", "TASK single point with a search for lower states in our DFT code (289 atoms): 371 s on 16 vCPUs (AMD EPYC).", "HSE06 single point with a search for lower states in our DFT code (288 atoms): 218 s on one H100.", "HSE06 relaxation in our DFT code, 4 runs (577 to 578 atoms): 55 to 129 s each on one H100."]}